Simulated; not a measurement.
{"formula": "Sc3PTe2", "space_group": "C2/m", "property": "electric field gradients and quadrupole couplings", "method": {"name": "r²SCAN", "program": "dft", "known_error": "In our tests on 74 crystals, 83 quadrupole couplings of various elements lay typically 10% from the measured ones, and within 25% four times in five, though small ones can be far off."}, "notes": ["The gradients are for atoms at rest. Vzz is the tensor's principal value of largest size. A coupling is the size of eQVzz/h, for the isotope's tabulated quadrupole moment Q (Stone, IAEA, INDC(NDS)-0833, 2021). A site's number counts its element's sites in the structure's order.", "Spin–orbit coupling is left out, which can move the gradients at and beside Te. In our tests it moved some heavy elements' by next to nothing, and Bi's in Bi₂Se₃ by over half."], "caution": "Some of these results are doubtful; see the notes after them.", "structure": {"cell": {"a": 6.939, "b": 11.994, "c": 7.068, "beta": 109.16}, "sites": [["Sc", "4i", 0.2934, 0, 0.79], ["Sc", "8j", 0.2457, 0.3184, 0.7852], ["P", "4g", 0, 0.3322, 0], ["Te", "2a", 0, 0, 0], ["Te", "2d", 0, 0.5, 0.5], ["Te", "4h", 0, 0.1588, 0.5]], "relaxed_in": "r²SCAN", "starting_structure": "a calculated one from the Alexandria database"}, "values": {"sites": {"Sc1": {"Vzz_1e21_V_per_m2": 1.13, "asymmetry": 0.06, "Vzz_axis": "towards a neighbouring Te", "isotope": "45Sc", "quadrupole_coupling_size_MHz": 6.01, "highest_NQR_line_MHz": 1.29}, "Sc2": {"Vzz_1e21_V_per_m2": 1.11, "asymmetry": 0.26, "Vzz_axis": "towards a neighbouring Te", "isotope": "45Sc", "quadrupole_coupling_size_MHz": 5.92, "highest_NQR_line_MHz": 1.26}, "P": {"Vzz_1e21_V_per_m2": -0.14, "asymmetry": 0.87}, "Te1": {"Vzz_1e21_V_per_m2": -3.26, "asymmetry": 0.0}, "Te2": {"Vzz_1e21_V_per_m2": -7.54, "asymmetry": 0.27}, "Te3": {"Vzz_1e21_V_per_m2": 4.6, "asymmetry": 0.82}}}, "ground_state": {"method": "r²SCAN", "program": "dft", "energy_above_hull_meV_per_atom": 36, "magnetic_order": "none"}, "notes_on_the_results": {"notes": ["At P, Te1, Te2 and Te3, a coarser mesh of k-points may change the gradient by up to a quarter, or by 0.04 × 10²¹ V/m² where it is small.", "Where the asymmetry is near 1, Vzz's sign and axis say little."]}, "run_times": {"this_property": ["r²SCAN single point with electric field gradients, 2 runs (12 atoms): 16 s (7×7×7 k-mesh) and 23 s (9×9×9 k-mesh) on 16 vCPUs (AMD EPYC)."]}}